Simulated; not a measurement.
{"formula": "Pd2InSb", "space_group": "P-6m2", "property": "plasma frequency and Fermi velocity", "method": {"name": "r²SCAN", "program": "The DFT code and BoltzTraP2 26.3.1", "known_error": "In our tests on 28 metals, its plasma frequencies missed the measured ones by 13% in the median and were mostly too high, most of all in the magnets Fe and FeSn, at 1.7 and 2.6 times the measured."}, "notes": ["BoltzTraP2 interpolated the bands from 210 irreducible k-points. The sums over the Fermi surface are at 300 K, without spin–orbit coupling. The plasma frequency is Drude's, unscreened. All electrons are taken to have one mean free path λ, which isn't calculated. Correlations that make electrons heavier are left out."], "structure": {"cell": {"a": 4.095, "c": 5.567}, "sites": [["Pd", "2g", 0, 0, 0.2537], ["In", "1c", "1/3", "2/3", 0], ["Sb", "1f", "2/3", "1/3", 0.5]], "relaxed_in": "r²SCAN", "starting_structure": "a calculated one, made by putting other elements into a structure from the Materials Project or the Crystallography Open Database and relaxing it with the learned potential PET-OMat"}, "values": {"plasma_frequency_eV": 6.41, "rms_fermi_velocity_1e5_m_per_s": 8.26, "resistivity_times_mean_free_path_1e-16_ohm_m2": 10.5, "lowest_plasma_frequency_eV": 4.64, "highest_plasma_frequency_eV": 7.14, "resistivity_times_mean_free_path_along_best_axis_1e-16_ohm_m2": 8.65, "resistivity_times_mean_free_path_along_worst_axis_1e-16_ohm_m2": 18.2}, "ground_state": {"method": "r²SCAN", "program": "dft", "energy_above_hull_meV_per_atom": 32, "magnetic_order": "none"}, "notes_on_the_results": {"notes": ["The plasma frequency is 7.14 eV in the ab plane and 4.64 along c, with a root mean square of 6.41. On their own k-mesh, these sums have 0.47 states per eV and atom at the Fermi level.", "The resistivity times λ is 8.65 × 10⁻¹⁶ Ω m² in the ab plane and 18.2 along c, with a harmonic mean of 10.5.", "The remaining notes are on the crystal's structure and ground state.", "Another structure of this formula, one from Alexandria in space group P2_1/c, lies 26 meV per atom below the crystal."]}, "run_times": {"this_property": ["r²SCAN single point with band energies, 3 runs (4 atoms, 700 k-points): from 10 s (bands at 80 k-points) to 22 s (bands at 320 k-points) on 4 vCPUs (AMD EPYC), summing to 44 s.", "BoltzTraP2, band interpolation and Boltzmann transport, 2 runs (4 atoms, 4 bands): 11 s (80 irreducible k-points) and 11 s (210 irreducible k-points) on 4 vCPUs (Intel Xeon).", "Together these used 4.4 vCPU-minutes."]}}